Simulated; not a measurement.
{"formula": "Sr0.333Ca0.667Ta2O6", "space_group": "Pnma", "property": "random alloy", "of": {"alloy": "Sr1-xCaxTa2O6", "x": 0.667}, "method": {"name": "r²SCAN on a special quasirandom cell of 108 atoms, at 0 K and without the entropy of mixing; the gap is HSE06's without spin–orbit coupling, self-consistent on one k-point, plus what a dense mesh adds in the end members, and with degenerate band edges averaged", "program": "The DFT code, and icet 4.0 for the arrangement"}, "notes": ["A point with no name holds a band edge of an end member, and in the alloy may lie on a valley's slope.", "The gap with spin–orbit coupling is HSE06's, less the 0.03 eV that the coupling takes from the end members' gaps in r²SCAN, in proportion.", "In our tests two codes' mixing energies differed by up to 1.3 meV per atom, which here would be 0.05 eV in the interaction parameter.", "The cell holds only 4 Sr atoms, so it is a rough stand-in for a random alloy, above all for the bowing.", "The distances are means over each shared site's 8 nearest atoms.", "The formation energy is relative to fcc Ca, fcc Sr (ferromagnetic in r²SCAN, unlike the real metal; the moments lower that metal by about 8 meV per Sr atom), bcc Ta and O₂ molecules.", "Coordinates of k are in the reciprocal axes of the conventional cell."], "caution": "Some of these results are doubtful; see the notes after them.", "structure": {"cell": {"a": 11.084, "b": 7.551, "c": 5.452}, "sites": [[{"Sr": 0.333, "Ca": 0.667}, "4c", 0.0409, 0.25, 0.0409], ["Ta", "8d", 0.1416, 0.5052, 0.5369], ["O", "4c", 0.1453, 0.25, 0.4551], ["O", "4c", 0.3754, 0.25, 0.1543], ["O", "8d", 0.0241, 0.5379, 0.2748], ["O", "8d", 0.2128, 0.0571, 0.866]], "relaxed_in": "r²SCAN", "starting_structure": "one between the relaxed SrTa2O6 and CaTa2O6, both begun in the structure of SrTa2O6, which is a measured one from the Crystallography Open Database"}, "values": {"band_gap_eV": 5.06, "band_gap_with_spin_orbit_eV": 5.03, "gap_type": null, "valence_top_at": "Γ", "conduction_bottom_at": "Γ", "gaps_to_the_conduction_edge_at_other_points_eV": {"near k = (0, 0.25, 0)": 5.3}, "bowing_at_this_x_eV": -0.01, "end_members_gaps_in_this_structure_eV": {"SrTa2O6": 4.86, "CaTa2O6": 5.15}, "mixing_energy_meV_per_atom": 4.3, "interaction_parameter_eV_per_shared_site": 0.173, "formation_energy_eV_per_atom": -3.288, "density_g_per_cm3": 7.48, "volume_Å3_per_atom": 12.67, "volume_above_vegards_law_percent": 0.1, "mean_nearest_neighbour_distances_Å": {"Sr–O": 2.56, "Ca–O": 2.5}}, "ground_state": {"method": "r²SCAN", "program": "dft", "energy_above_hull_meV_per_atom": 4}, "notes_on_the_results": {"notes": ["The direct and indirect gaps are too close to tell which is the smaller.", "The structure is the supercell's average, in SrTa2O6's symmetry, and the atoms lie up to 0.08 Å from its sites. A learned potential took the relaxation's first steps, and DFT finished it."], "on_the_method": {"known_error": "In our tests on 35 oxides of early transition metals to which it gave over 4 eV, HSE06's gap was always wider than the measured one, mostly an edge of absorption, by 1.0 eV on average."}}, "run_times": {"this_property": ["The learned potential PET-MAD, first guess at the structure, which DFT may not use, 2 runs (36 atoms): 10 to 13 s each on 4 vCPUs (AMD EPYC).", "r²SCAN single point, 2 runs (36 atoms): 14 s (24 k-points, spin-polarised) and 14 s (90 k-points) on 16 vCPUs (AMD EPYC).", "r²SCAN single point (36 atoms, 18 k-points): 17 s on 4 vCPUs (AMD EPYC).", "r²SCAN relaxation (36 atoms, 24 k-points, 6 steps): 14 s on 16 vCPUs (AMD EPYC).", "r²SCAN single point with band energies (36 atoms, 24 k-points, bands at 58 k-points): 22 s on 16 vCPUs (AMD EPYC).", "r²SCAN single point with band energies (36 atoms, 24 k-points, bands at 4 k-points): 21 s on 4 vCPUs (AMD EPYC).", "r²SCAN+SOC single point with band energies (36 atoms, 18 k-points, bands at 12 k-points): 21 s on 16 vCPUs (AMD EPYC).", "r²SCAN single point, 3 runs (36 atoms, 24 k-points): from 27 s to 38 s (spin-polarised) on 4 vCPUs (AMD EPYC), summing to 94 s.", "r²SCAN single point, 2 runs (36 atoms): 12 s (24 k-points, spin-polarised) and 13 s (96 k-points) on 16 vCPUs.", "r²SCAN relaxation, 3 runs: from 13 s (36 atoms, 18 k-points, 6 steps) to 58 s (108 atoms, 2×2×2 k-mesh, 5 steps) on 16 vCPUs (AMD EPYC), summing to 85 s.", "r²SCAN single point with band energies, 3 runs: from 13 s (36 atoms, 24 k-points, bands at 11 k-points) to 22 s (108 atoms, 1 k-point, bands at 2 k-points) on 16 vCPUs, summing to 56 s.", "r²SCAN single point with band energies, 2 runs (36 atoms, 3 k-points, bands at 2 k-points): 12 to 13 s each on 4 vCPUs (AMD EPYC).", "The learned potential PET-MAD, relaxations of the shaken end members, with the choice of their supercell (108 atoms): 70 s on 4 vCPUs (AMD EPYC).", "HSE06 single point with band energies, 4 runs (36 atoms, bands at 2 k-points): from 30 s (18 k-points) to 43 s (3 k-points) on 16 vCPUs, summing to 2.3 min.", "icet and the learned potential PET-MAD, search for a special quasirandom structure, and its relaxation to start DFT from (108 atoms): 67 s on 4 vCPUs (AMD EPYC).", "r²SCAN+SOC single point with band energies, 2 runs (36 atoms, 3 k-points, bands at 2 k-points): 10 to 13 s each on 16 vCPUs (AMD EPYC).", "HSE06 single point with unfolded bands (108 atoms, 1 k-point, bands at 2 k-points): 26 min on 16 vCPUs (AMD EPYC).", "Together these used 9.0 vCPU-hours.", "Of these, the runs added for a random alloy's supercell (methods run: a learned potential, r²SCAN, HSE06, r²SCAN+SOC) used 8.9 vCPU-hours.", "A calculation may also rest on runs that weren't added for it.", "Its runs, timed or not, include those on its pure end members."]}}